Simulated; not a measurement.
{"material": "amorphous Zn₃₉Ga₃₁In₁₆Sn₁₄ oxide", "family": "amorphous oxide semiconductors", "design": {"base": "Zn", "second": "In", "second_percent": 16, "third": "Sn", "third_percent": 14, "fourth": "Ga", "fourth_percent": 31}, "nominal_atomic_percent": {"Ga": 13.05, "In": 6.74, "O": 57.89, "Sn": 5.89, "Zn": 16.42}, "method": "The learned potential PET-MAD-S 1.6 cooled 6 melts of about 101 atoms (starting temperature 2900 to 3600 K) at 63 to 79 K/ps, with its pressure corrected to DFT's, to 45% of their starting temperature, and then to 300 K in a few ps. r²SCAN+rVV10 then relaxed each glass's atoms and volume at 0 K. Springs kept the hot anions from pairing. So fast a quench leaves more disorder than a real glass has, and the composition may really crystallise or unmix. VASP then calculated the cells in r²SCAN+rVV10 at one k-point, without spin. A cell counts as relaxed if no force is over 0.15 eV/Å. A learned potential proposes how the ions follow a strain or a field, and directions in which it slides are pinned. That can leave one cell's modulus a fifth too high. The moduli are Voigt's averages, an upper bound. Neighbours are counted within 1.32 times the cation's usual distance to its three nearest anions, and their means are over the cations. The mean bond length averages each kind of bond's median. The formation energy is from the elements' crystals and molecules, whose runs had their own cutoff and k-meshes, with no correction. The electrons' responses are plain r²SCAN's. ε∞ is from our DFT code, by perturbation theory on a 3×3×3 mesh, with the cells as VASP had relaxed them. The ions' part of κ is VASP's, with Born charges from a finite field at one k-point. The spectrum is VASP's, of independent electrons on a 3×3×3 mesh, with the empty bands raised by HSE06's shift. Tauc's line is fitted where α is 30,000 to 200,000 per cm, and no gap is given where it ends well below the cells' lowest transitions. The index is at 633 nm, from our DFT code's ε∞, with that spectrum's dispersion.", "check_against_measurements": {"summary": "Against measurements on dense films and bulk glasses of oxides and oxynitrides, this method's mean error, and its root-mean-square error in a change, were: density 1% low and 5% (45 cases); Young's modulus 18% low and 21% (29 cases); index 1% high and 3% (34 cases); dielectric constant κ 3% low and 37% (76 cases); Tauc gap 13% low and 23% (31 cases, and 1 with no value). Over amorphous materials of all sorts, they were 1% high and 2% for 50 bond lengths, and 1% high and 13% for 53 coordination numbers. No formation energy or thermal conductivity was compared. Those cases had ε∞ from VASP's finite field at one k-point, so the index and κ with our DFT code's ε∞ haven't been compared with measurements.", "properties": {"density": {"bar": "met", "least_change_taken_as_resolved": "12%"}, "Young's modulus": {"bar": "missed, with an error in a change of 21% (23% among films), against a bar of 11% and 64% for predicting no change", "least_change_taken_as_resolved": "26%"}, "refractive index": {"bar": "missed, with an error in a change of 4.1% among films, against a bar of 3.5% and 19% for predicting no change", "least_change_taken_as_resolved": "7%"}, "dielectric constant κ": {"bar": "missed, with an error in a change of 37% (45% among films), against a bar of 15% and 90% for predicting no change", "least_change_taken_as_resolved": "57%"}, "mean bond length": {"bar": "missed, with an error in a change of 2.7% among films, against a bar of 2% and 22% for predicting no change", "least_change_taken_as_resolved": "4%"}, "mean coordination number": {"bar": "missed, with an error in a change of 13% (15% among films), against a bar of 10% and 69% for predicting no change", "least_change_taken_as_resolved": "17%"}}}, "density_g_per_cm3": {"mean": 6.015, "standard_error": 0.03, "cells": 6}, "youngs_modulus_gpa": {"mean": 111.462, "standard_error": 3.475, "cells": 6}, "refractive_index": {"mean": 2.091, "standard_error": 0.013, "cells": 4}, "static_dielectric_constant": {"mean": 15.185, "standard_error": 0.78, "cells": 4}, "mean_coordination": {"mean": 4.895, "standard_error": 0.042, "cells": 6}, "mean_bond_length_angstrom": {"mean": 2.011, "standard_error": 0.003, "cells": 6}, "formation_energy_ev_per_atom": {"mean": -1.777, "standard_error": 0.005, "cells": 6}, "reuss_lower_bound_on_youngs_modulus_gpa": 104.024, "neighbours": {"Ga": {"O": {"number": 4.62, "median_distance_angstrom": 1.892}}, "In": {"O": {"number": 5.61, "median_distance_angstrom": 2.16}}, "O": {"Ga": {"number": 1.037, "median_distance_angstrom": 1.892}, "In": {"number": 0.653, "median_distance_angstrom": 2.16}, "Sn": {"number": 0.594, "median_distance_angstrom": 2.059}, "Zn": {"number": 1.276, "median_distance_angstrom": 2.007}}, "Sn": {"O": {"number": 5.806, "median_distance_angstrom": 2.059}}, "Zn": {"O": {"number": 4.49, "median_distance_angstrom": 2.007}}}, "notes_on_the_results": {"remarks": ["HSE06's highest filled and lowest empty levels at Γ, which may be a defect's, lie 2.25, 2.34, 2.20, 2.64 eV apart in the cells. It puts the six levels on each side of the gap 1.22 eV further apart, on average, than r²SCAN does.", "No Tauc gap is given, since the fitted line ends below the cells' lowest transitions.", "The cells' own indices are 2.125, 2.079, 2.096, 2.062, and those cells' mean density is 6.016 g/cm³."]}, "run_times": ["r²SCAN response to a field in our DFT code, 4 runs (100 to 102 atoms): 30 to 32 s each on one H100."]}